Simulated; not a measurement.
{"formula": "TbAl3Cl12", "space_group": "P3_112", "property": "surface energy and band edges", "of": {"face": "(2 -1 -1 2)", "termination": "half a plane of Cl, with 2 Cl at 0.66 Å, half a plane of Al2Cl4 at 1.30 Å, Cl (out of 3 Cl) at 1.54 Å, 2 Cl (out of 3 Cl) at 1.95 Å, half a plane of Al2Cl4 at 2.24 Å, Cl at 2.59 Å, Cl at 2.72 Å, Cl at 3.00 Å, TbAlCl2 at 3.18 Å, AlCl at 3.37 Å, half a plane of Cl at 3.51 Å and Cl at 3.69 Å beneath it as cut"}, "method": {"name": "r²SCAN+rVV10 on a slab", "program": "our DFT code"}, "notes": ["The cut isn't flat, but goes round some atoms.", "The cut breaks 0.6 Al–Cl (2.15 Å) and 0.6 Tb–Cl (2.87 Å) bonds per nm², for the two new faces together.", "The slab is bare and stoichiometric. A learned potential (PET-OMat) chose its cut and starting positions, from which r²SCAN+rVV10 relaxed it, with its middle held.", "The remaining notes are on the crystal's structure and ground state.", "Tb is calculated as trivalent, with its 4f electrons held in the core, so their moment and levels are left out. Its PAW file is pslibrary's, regenerated with an added f projector that was set by agreement with VASP.", "The gap in r²SCAN+rVV10 is usually too narrow, but the 4f levels that are left out, above all Pr's and Tb's, can really lie inside a wide gap, and make the real one narrower still."], "caution": "Some of these results are doubtful; see the notes after them.", "values": {"surface_energy_J_per_m2": null, "ionisation_energy_eV": null, "electron_affinity_eV": null}, "structure": {"cell": {"a": 10.34, "c": 15.33}, "sites": [["Tb", "3a", 0.1691, 0.8309, "1/3"], ["Al", "3b", 0.9281, 0.0719, "5/6"], ["Al", "6c", 0.0299, 0.4423, 0.2654], ["Cl", "6c", 0.0097, 0.1754, 0.5145], ["Cl", "6c", 0.0207, 0.4787, 0.6087], ["Cl", "6c", 0.1577, 0.3384, 0.2845], ["Cl", "6c", 0.1611, 0.504, 0.8044], ["Cl", "6c", 0.2805, 0.1306, 0.3852], ["Cl", "6c", 0.5006, 0.1814, 0.8755]], "relaxed_in": "r²SCAN+rVV10", "starting_structure": "a calculated one from the Materials Project", "slab": {"atoms": 144, "thickness_A": 12.9, "surface_cell": {"a": 17.91, "b": 18.49, "gamma": 90.0}}}, "ground_state": {"method": "r²SCAN+rVV10", "program": "our DFT code", "energy_above_hull_meV_per_atom": 39, "magnetic_order_without_4f_moments": "none"}, "notes_on_the_results": {"notes": ["More than 3.5 Å below the face, neighbouring atoms move 0.5 Å against each other as the slab relaxes, so it may no longer be a piece of this crystal. So its figures are unreliable, and none is given as a value."], "on_the_method": {"known_error": "None applies, since it gives no value."}}, "run_times": {"this_property": ["The learned potential PET-OMat, first guess at the structure, which DFT may not use (48 atoms): 19 s on 4 vCPUs (AMD EPYC).", "The learned potential PET-OMat, screening and relaxations of candidate slabs, 6 runs: from 9 s (at most 128 atoms) to 9.1 min (at most 200 atoms, 8 faces) on 16 vCPUs, summing to 25 min.", "Our DFT code, r²SCAN+rVV10 single point, 19 runs: from 19 s (48 atoms, 10 k-points) to 15 min (144 atoms, 18 k-points, cell with vacuum) on 16 vCPUs, summing to 46 min.", "Our DFT code, r²SCAN+rVV10 relaxation in a fixed cell, 6 runs (cell with vacuum): from 1.9 min (96 atoms, 4 k-points, 6 steps) to 6.9 min (144 atoms, 2 k-points, 15 steps) on 16 vCPUs, summing to 25 min.", "Our DFT code, r²SCAN+rVV10 single point with band energies, 3 runs: from 13 s (48 atoms, 2×2×2 k-mesh, bands at 1 k-point) to 5.4 min (144 atoms, 4 k-points, bands at 14 k-points, cell with vacuum) on 16 vCPUs, summing to 8.5 min.", "Our DFT code, HSE06 single point, 3 runs: from 1.9 min (48 atoms, 3 k-points) to 60 min (96 atoms, 2 k-points, cell with vacuum) on 32 vCPUs, summing to 96 min.", "Together these used 79 vCPU-hours.", "These runs were for 6 cuts of its faces together."]}}